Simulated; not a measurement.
{"formula": "Pt2NiGe", "space_group": "P4/mmm", "property": "altermagnetism and spin splitting", "method": {"name": "r²SCAN", "program": "dft", "known_error": "Its classing of a given order agreed with a second analysis for all 137 antiferromagnets in our tests, so it is as sure as the calculated order and structure."}, "notes": ["The values leave out spin–orbit coupling."], "caution": "The crystal's structure or ground state is in some doubt; see the notes after the results.", "structure": {"cell": {"a": 3.872, "c": 3.699}, "sites": [["Pt", "2e", 0, 0.5, 0.5], ["Ni", "1a", 0, 0, 0], ["Ge", "1c", 0.5, 0.5, 0]], "relaxed_in": "r²SCAN", "starting_structure": "a calculated one from the Alexandria database"}, "values": {"is_altermagnet": false, "largest_spin_moment_within_a_sphere_μB": 0.58}, "ground_state": {"method": "r²SCAN", "program": "dft", "energy_above_hull_meV_per_atom": 61, "magnetic_order": "antiferromagnetic"}, "notes_on_the_results": {"notes": ["In the calculated order, spins are opposed in all of the Ni–Ni pairs at 3.70 Å and in all at 3.87 Å. The real crystal's pattern can be another.", "It isn't an altermagnet, since a translation takes one spin's atoms to the other's, which makes the two spins' bands the same at every k-point. None of the orders that were searched is one.", "The remaining notes are on the crystal's structure and ground state.", "Another structure of this formula, one from the Materials Project in space group Fmmm, lies 45 meV per atom below the crystal.", "Only some starts reach its moments, and DFT often gives such a metal moments that the real one lacks, so this one's may not be real."]}}